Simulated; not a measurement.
{"series": "a molecule that takes the H off one passivated site (at H187, a dangling bond on C, backed by three Si) in a stack of SiO₂ on the polar faces of 4H-SiC, by the molecule", "what_changes": "the molecule", "about": "These values are gathered from the members' own records, and the series may have further members that aren't given here. A pair of members is compared in the methods that have both. The methods disagree on it if two put it in opposite orders, each by more than any stated margin, and it's otherwise too close to tell if one is within that margin. Signs are counted likewise. A percentage is null where the mean size is within the margin. Agreement between methods doesn't show that they're right.", "quantities": [{"quantity": "the barrier from the start, in eV", "methods_and_checks": [{"for": ["HCl", "HF"], "about": "Plane-wave PAW DFT, with waves that fade out about a cutoff of 510 eV and end at 561, the one k-point (¼, ¼, ¼) and 0.01 eV of Gaussian smearing. A learned potential proposed each route, and r²SCAN and HSE06 each relaxed its ends and its elastic band, unless a member's note says otherwise. The other hybrids are single points on HSE06's path, and the other functionals on r²SCAN's. Each member has its own lowest route, so the partner atoms can differ, as well as what the series changes. A route has a start and an end. Each is this route's own local minimum, with the reactants or the products side by side, and their lowest form can lie well under it. A site alone was relaxed once from the clean stack's structure, with no search for lower forms. Against 10 measured activation energies of H₂'s reaction with dangling bonds and of the H's loss, with zero-point terms, HSE06 was 0.35 eV off on average (16% of their size). That missed our marks, but beat predicting no change between like cases. The others' mean misses were: HISS 0.36 eV (17%), r²SCAN 0.39 eV (18%). At the Si and Ge of a channel, its barriers counted from H₂ in the gas were on average 0.33 eV too low (21%), and its energies to free an H atom 0.48 eV too high (18%). Some of the measured barriers count from H₂ dissolved in the oxide, which could move that first error by 0.1 eV (6%) either way. Those are all in Si, SiGe, SiC or SiO₂, and no other material's, passivant's or step's energy was checked."}, {"for": ["H₂", "H₂O", "NH₃"], "about": "Plane-wave PAW DFT, with waves that fade out about a cutoff of 510 eV and end at 561, the one k-point (¼, ¼, ¼) and 0.01 eV of Gaussian smearing. A learned potential proposed each route, and r²SCAN and HSE06 each relaxed its ends and its elastic band, unless a member's note says otherwise. The other hybrids are single points on HSE06's path, and the other functionals on r²SCAN's. Each member has its own lowest route, so the partner atoms can differ, as well as what the series changes. A route has a start and an end. Each is this route's own local minimum, with the reactants or the products side by side, and their lowest form can lie well under it. Against 10 measured activation energies of H₂'s reaction with dangling bonds and of the H's loss, with zero-point terms, HSE06 was 0.35 eV off on average (16% of their size). That missed our marks, but beat predicting no change between like cases. The others' mean misses were: HISS 0.36 eV (17%), r²SCAN 0.39 eV (18%). At the Si and Ge of a channel, its barriers counted from H₂ in the gas were on average 0.33 eV too low (21%), and its energies to free an H atom 0.48 eV too high (18%). Some of the measured barriers count from H₂ dissolved in the oxide, which could move that first error by 0.1 eV (6%) either way. Those are all in Si, SiGe, SiC or SiO₂, and no other material's, passivant's or step's energy was checked."}], "members": [{"member": "HCl", "note": "In r²SCAN the program warned that an end may lie above its minimum, which would make the barrier from it too low. In r²SCAN another route's start, with the reactants placed otherwise, lies 0.07 eV under this one's, so the barrier from there is that much higher. In r²SCAN another route's end, with the products placed otherwise, lies 1.10 eV under this one's, so the barrier from there is that much higher.", "HSE06": 6.02, "HISS": 6.39, "r²SCAN": 5.87, "r²SCAN+rVV10": 5.82, "RPBE": 5.72}, {"member": "HF", "note": "In r²SCAN the program warned that an end may lie above its minimum, which would make the barrier from it too low.", "HSE06": 5.23, "HISS": 5.39, "r²SCAN": 5.02, "r²SCAN+rVV10": 4.99, "RPBE": 5.14}, {"member": "H₂", "HSE06": 3.62, "HISS": 3.83, "r²SCAN": 3.59, "r²SCAN+rVV10": 3.56, "RPBE": 3.52}, {"member": "H₂O", "note": "In HSE06 the program warned that an end may lie above its minimum, which would make the barrier from it too low. In HSE06 the path passes a well of at least 1.32 eV, so it is more than one step, and only one of its tops was climbed. In HSE06 the path dips at least 1.32 eV under its end on that side of the top, so the barrier from that dip is higher.", "HSE06": 4.32, "HISS": 4.67, "r²SCAN": 4.09, "r²SCAN+rVV10": 4.06, "RPBE": 3.83}, {"member": "NH₃", "note": "In HSE06 the program warned that an end may lie above its minimum, which would make the barrier from it too low.", "HSE06": 4.89, "HISS": 5.23, "r²SCAN": 4.81, "r²SCAN+rVV10": 4.76, "RPBE": 4.68}], "agreement": {"margin": 0.05, "all methods": {"on_each_member's_sign": {"agree": 5, "disagree": 0}, "on_each_pair's_order": {"agree": 10, "disagree": 0}}, "HISS against HSE06": {"on_each_member's_sign": {"agree": 5, "disagree": 0}, "on_each_pair's_order": {"agree": 10, "disagree": 0}, "mean_difference": 0.286, "mean_absolute_difference_as_percent_of_the_mean_size": 5.9, "mean_absolute_difference_in_changes_between_members_as_percent_of_their_mean_size": 9.8}, "r²SCAN against HSE06": {"on_each_member's_sign": {"agree": 5, "disagree": 0}, "on_each_pair's_order": {"agree": 10, "disagree": 0}, "mean_difference": -0.14, "mean_absolute_difference_as_percent_of_the_mean_size": 2.9, "mean_absolute_difference_in_changes_between_members_as_percent_of_their_mean_size": 9.3}, "r²SCAN+rVV10 against HSE06": {"on_each_member's_sign": {"agree": 5, "disagree": 0}, "on_each_pair's_order": {"agree": 10, "disagree": 0}, "mean_difference": -0.178, "mean_absolute_difference_as_percent_of_the_mean_size": 3.7, "mean_absolute_difference_in_changes_between_members_as_percent_of_their_mean_size": 8.9}, "RPBE against HSE06": {"on_each_member's_sign": {"agree": 5, "disagree": 0}, "on_each_pair's_order": {"agree": 10, "disagree": 0}, "mean_difference": -0.238, "mean_absolute_difference_as_percent_of_the_mean_size": 4.9, "mean_absolute_difference_in_changes_between_members_as_percent_of_their_mean_size": 17.5}}}, {"quantity": "the reverse barrier, in eV", "methods_and_checks": [{"for": ["HCl", "HF"], "about": "Plane-wave PAW DFT, with waves that fade out about a cutoff of 510 eV and end at 561, the one k-point (¼, ¼, ¼) and 0.01 eV of Gaussian smearing. A learned potential proposed each route, and r²SCAN and HSE06 each relaxed its ends and its elastic band, unless a member's note says otherwise. The other hybrids are single points on HSE06's path, and the other functionals on r²SCAN's. Each member has its own lowest route, so the partner atoms can differ, as well as what the series changes. A route has a start and an end. Each is this route's own local minimum, with the reactants or the products side by side, and their lowest form can lie well under it. A site alone was relaxed once from the clean stack's structure, with no search for lower forms. Against 10 measured activation energies of H₂'s reaction with dangling bonds and of the H's loss, with zero-point terms, HSE06 was 0.35 eV off on average (16% of their size). That missed our marks, but beat predicting no change between like cases. The others' mean misses were: HISS 0.36 eV (17%), r²SCAN 0.39 eV (18%). At the Si and Ge of a channel, its barriers counted from H₂ in the gas were on average 0.33 eV too low (21%), and its energies to free an H atom 0.48 eV too high (18%). Some of the measured barriers count from H₂ dissolved in the oxide, which could move that first error by 0.1 eV (6%) either way. Those are all in Si, SiGe, SiC or SiO₂, and no other material's, passivant's or step's energy was checked."}, {"for": ["H₂", "H₂O", "NH₃"], "about": "Plane-wave PAW DFT, with waves that fade out about a cutoff of 510 eV and end at 561, the one k-point (¼, ¼, ¼) and 0.01 eV of Gaussian smearing. A learned potential proposed each route, and r²SCAN and HSE06 each relaxed its ends and its elastic band, unless a member's note says otherwise. The other hybrids are single points on HSE06's path, and the other functionals on r²SCAN's. Each member has its own lowest route, so the partner atoms can differ, as well as what the series changes. A route has a start and an end. Each is this route's own local minimum, with the reactants or the products side by side, and their lowest form can lie well under it. Against 10 measured activation energies of H₂'s reaction with dangling bonds and of the H's loss, with zero-point terms, HSE06 was 0.35 eV off on average (16% of their size). That missed our marks, but beat predicting no change between like cases. The others' mean misses were: HISS 0.36 eV (17%), r²SCAN 0.39 eV (18%). At the Si and Ge of a channel, its barriers counted from H₂ in the gas were on average 0.33 eV too low (21%), and its energies to free an H atom 0.48 eV too high (18%). Some of the measured barriers count from H₂ dissolved in the oxide, which could move that first error by 0.1 eV (6%) either way. Those are all in Si, SiGe, SiC or SiO₂, and no other material's, passivant's or step's energy was checked."}], "members": [{"member": "HCl", "note": "In r²SCAN the program warned that an end may lie above its minimum, which would make the barrier from it too low. In r²SCAN another route's start, with the reactants placed otherwise, lies 0.07 eV under this one's, so the barrier from there is that much higher. In r²SCAN another route's end, with the products placed otherwise, lies 1.10 eV under this one's, so the barrier from there is that much higher.", "HSE06": 1.62, "HISS": 1.78, "r²SCAN": 1.38, "r²SCAN+rVV10": 1.38, "RPBE": 1.43}, {"member": "HF", "note": "In r²SCAN the program warned that an end may lie above its minimum, which would make the barrier from it too low.", "HSE06": 2.98, "HISS": 3.09, "r²SCAN": 2.87, "r²SCAN+rVV10": 2.86, "RPBE": 2.99}, {"member": "H₂", "HSE06": 3.62, "HISS": 3.83, "r²SCAN": 3.59, "r²SCAN+rVV10": 3.56, "RPBE": 3.52}, {"member": "H₂O", "note": "In HSE06 the program warned that an end may lie above its minimum, which would make the barrier from it too low. In HSE06 the path passes a well of at least 1.32 eV, so it is more than one step, and only one of its tops was climbed. In HSE06 the path dips at least 1.32 eV under its end on that side of the top, so the barrier from that dip is higher.", "HSE06": 1.99, "HISS": 2.22, "r²SCAN": 1.81, "r²SCAN+rVV10": 1.8, "RPBE": 1.72}, {"member": "NH₃", "note": "In HSE06 the program warned that an end may lie above its minimum, which would make the barrier from it too low.", "HSE06": 3.2, "HISS": 3.47, "r²SCAN": 3.1, "r²SCAN+rVV10": 3.09, "RPBE": 3.06}], "agreement": {"margin": 0.05, "all methods": {"on_each_member's_sign": {"agree": 5, "disagree": 0}, "on_each_pair's_order": {"agree": 10, "disagree": 0}}, "HISS against HSE06": {"on_each_member's_sign": {"agree": 5, "disagree": 0}, "on_each_pair's_order": {"agree": 10, "disagree": 0}, "mean_difference": 0.196, "mean_absolute_difference_as_percent_of_the_mean_size": 7.3, "mean_absolute_difference_in_changes_between_members_as_percent_of_their_mean_size": 7.5}, "r²SCAN against HSE06": {"on_each_member's_sign": {"agree": 5, "disagree": 0}, "on_each_pair's_order": {"agree": 10, "disagree": 0}, "mean_difference": -0.132, "mean_absolute_difference_as_percent_of_the_mean_size": 4.9, "mean_absolute_difference_in_changes_between_members_as_percent_of_their_mean_size": 9.6}, "r²SCAN+rVV10 against HSE06": {"on_each_member's_sign": {"agree": 5, "disagree": 0}, "on_each_pair's_order": {"agree": 10, "disagree": 0}, "mean_difference": -0.144, "mean_absolute_difference_as_percent_of_the_mean_size": 5.4, "mean_absolute_difference_in_changes_between_members_as_percent_of_their_mean_size": 8.4}, "RPBE against HSE06": {"on_each_member's_sign": {"agree": 5, "disagree": 0}, "on_each_pair's_order": {"agree": 10, "disagree": 0}, "mean_difference": -0.138, "mean_absolute_difference_as_percent_of_the_mean_size": 5.3, "mean_absolute_difference_in_changes_between_members_as_percent_of_their_mean_size": 12.5}}}, {"quantity": "the reaction energy, in eV", "methods_and_checks": [{"for": ["HCl", "HF"], "about": "Plane-wave PAW DFT, with waves that fade out about a cutoff of 510 eV and end at 561, the one k-point (¼, ¼, ¼) and 0.01 eV of Gaussian smearing. A learned potential proposed each route, and r²SCAN and HSE06 each relaxed its ends and its elastic band, unless a member's note says otherwise. The other hybrids are single points on HSE06's path, and the other functionals on r²SCAN's. Each member has its own lowest route, so the partner atoms can differ, as well as what the series changes. A route has a start and an end. Each is this route's own local minimum, with the reactants or the products side by side, and their lowest form can lie well under it. A site alone was relaxed once from the clean stack's structure, with no search for lower forms. Against 10 measured activation energies of H₂'s reaction with dangling bonds and of the H's loss, with zero-point terms, HSE06 was 0.35 eV off on average (16% of their size). That missed our marks, but beat predicting no change between like cases. The others' mean misses were: HISS 0.36 eV (17%), r²SCAN 0.39 eV (18%). At the Si and Ge of a channel, its barriers counted from H₂ in the gas were on average 0.33 eV too low (21%), and its energies to free an H atom 0.48 eV too high (18%). Some of the measured barriers count from H₂ dissolved in the oxide, which could move that first error by 0.1 eV (6%) either way. Those are all in Si, SiGe, SiC or SiO₂, and no other material's, passivant's or step's energy was checked."}, {"for": ["H₂", "H₂O", "NH₃"], "about": "Plane-wave PAW DFT, with waves that fade out about a cutoff of 510 eV and end at 561, the one k-point (¼, ¼, ¼) and 0.01 eV of Gaussian smearing. A learned potential proposed each route, and r²SCAN and HSE06 each relaxed its ends and its elastic band, unless a member's note says otherwise. The other hybrids are single points on HSE06's path, and the other functionals on r²SCAN's. Each member has its own lowest route, so the partner atoms can differ, as well as what the series changes. A route has a start and an end. Each is this route's own local minimum, with the reactants or the products side by side, and their lowest form can lie well under it. Against 10 measured activation energies of H₂'s reaction with dangling bonds and of the H's loss, with zero-point terms, HSE06 was 0.35 eV off on average (16% of their size). That missed our marks, but beat predicting no change between like cases. The others' mean misses were: HISS 0.36 eV (17%), r²SCAN 0.39 eV (18%). At the Si and Ge of a channel, its barriers counted from H₂ in the gas were on average 0.33 eV too low (21%), and its energies to free an H atom 0.48 eV too high (18%). Some of the measured barriers count from H₂ dissolved in the oxide, which could move that first error by 0.1 eV (6%) either way. Those are all in Si, SiGe, SiC or SiO₂, and no other material's, passivant's or step's energy was checked."}], "members": [{"member": "HCl", "note": "In r²SCAN the program warned that an end may lie above its minimum, which would make the barrier from it too low. In r²SCAN another route's start, with the reactants placed otherwise, lies 0.07 eV under this one's, so the barrier from there is that much higher. In r²SCAN another route's end, with the products placed otherwise, lies 1.10 eV under this one's, so the barrier from there is that much higher.", "HSE06": 4.4, "HISS": 4.62, "r²SCAN": 4.49, "r²SCAN+rVV10": 4.44, "RPBE": 4.29}, {"member": "HF", "note": "In r²SCAN the program warned that an end may lie above its minimum, which would make the barrier from it too low.", "HSE06": 2.25, "HISS": 2.3, "r²SCAN": 2.15, "r²SCAN+rVV10": 2.13, "RPBE": 2.15}, {"member": "H₂", "HSE06": 0.0, "HISS": 0.0, "r²SCAN": 0.0, "r²SCAN+rVV10": 0.0, "RPBE": 0.0}, {"member": "H₂O", "note": "In HSE06 the program warned that an end may lie above its minimum, which would make the barrier from it too low. In HSE06 the path passes a well of at least 1.32 eV, so it is more than one step, and only one of its tops was climbed. In HSE06 the path dips at least 1.32 eV under its end on that side of the top, so the barrier from that dip is higher.", "HSE06": 2.33, "HISS": 2.45, "r²SCAN": 2.29, "r²SCAN+rVV10": 2.26, "RPBE": 2.11}, {"member": "NH₃", "note": "In HSE06 the program warned that an end may lie above its minimum, which would make the barrier from it too low.", "HSE06": 1.69, "HISS": 1.76, "r²SCAN": 1.71, "r²SCAN+rVV10": 1.67, "RPBE": 1.62}], "agreement": {"margin": 0.05, "all methods": {"on_each_member's_sign": {"agree": 4, "disagree": 0, "too_close_to_tell": 1}, "on_each_pair's_order": {"agree": 9, "disagree": 0, "too_close_to_tell": 1}}, "HISS against HSE06": {"on_each_member's_sign": {"agree": 4, "disagree": 0, "too_close_to_tell": 1}, "on_each_pair's_order": {"agree": 10, "disagree": 0}, "mean_difference": 0.092, "mean_absolute_difference_as_percent_of_the_mean_size": 4.3, "mean_absolute_difference_in_changes_between_members_as_percent_of_their_mean_size": 5.4}, "r²SCAN against HSE06": {"on_each_member's_sign": {"agree": 4, "disagree": 0, "too_close_to_tell": 1}, "on_each_pair's_order": {"agree": 10, "disagree": 0}, "mean_difference": -0.006, "mean_absolute_difference_as_percent_of_the_mean_size": 2.3, "mean_absolute_difference_in_changes_between_members_as_percent_of_their_mean_size": 4.7}, "r²SCAN+rVV10 against HSE06": {"on_each_member's_sign": {"agree": 4, "disagree": 0, "too_close_to_tell": 1}, "on_each_pair's_order": {"agree": 10, "disagree": 0}, "mean_difference": -0.034, "mean_absolute_difference_as_percent_of_the_mean_size": 2.3, "mean_absolute_difference_in_changes_between_members_as_percent_of_their_mean_size": 4.1}, "RPBE against HSE06": {"on_each_member's_sign": {"agree": 4, "disagree": 0, "too_close_to_tell": 1}, "on_each_pair's_order": {"agree": 9, "disagree": 0, "too_close_to_tell": 1}, "mean_difference": -0.1, "mean_absolute_difference_as_percent_of_the_mean_size": 4.7, "mean_absolute_difference_in_changes_between_members_as_percent_of_their_mean_size": 5.1}}}, {"quantity": "the top's height over the separated reactants, with the site neutral, any molecule in the gas and any carrier at the band edge of 4H-SiC, in eV", "methods_and_checks": [{"for": ["HCl", "HF"], "about": "Plane-wave PAW DFT, with waves that fade out about a cutoff of 510 eV and end at 561, the one k-point (¼, ¼, ¼) and 0.01 eV of Gaussian smearing. A learned potential proposed each route, and r²SCAN and HSE06 each relaxed its ends and its elastic band, unless a member's note says otherwise. The other hybrids are single points on HSE06's path, and the other functionals on r²SCAN's. Each member has its own lowest route, so the partner atoms can differ, as well as what the series changes. A route has a start and an end. Each is this route's own local minimum, with the reactants or the products side by side, and their lowest form can lie well under it. A site alone was relaxed once from the clean stack's structure, with no search for lower forms. Against 10 measured activation energies of H₂'s reaction with dangling bonds and of the H's loss, with zero-point terms, HSE06 was 0.35 eV off on average (16% of their size). That missed our marks, but beat predicting no change between like cases. The others' mean misses were: HISS 0.36 eV (17%), r²SCAN 0.39 eV (18%). At the Si and Ge of a channel, its barriers counted from H₂ in the gas were on average 0.33 eV too low (21%), and its energies to free an H atom 0.48 eV too high (18%). Some of the measured barriers count from H₂ dissolved in the oxide, which could move that first error by 0.1 eV (6%) either way. Those are all in Si, SiGe, SiC or SiO₂, and no other material's, passivant's or step's energy was checked."}, {"for": ["H₂", "H₂O", "NH₃"], "about": "Plane-wave PAW DFT, with waves that fade out about a cutoff of 510 eV and end at 561, the one k-point (¼, ¼, ¼) and 0.01 eV of Gaussian smearing. A learned potential proposed each route, and r²SCAN and HSE06 each relaxed its ends and its elastic band, unless a member's note says otherwise. The other hybrids are single points on HSE06's path, and the other functionals on r²SCAN's. Each member has its own lowest route, so the partner atoms can differ, as well as what the series changes. A route has a start and an end. Each is this route's own local minimum, with the reactants or the products side by side, and their lowest form can lie well under it. Against 10 measured activation energies of H₂'s reaction with dangling bonds and of the H's loss, with zero-point terms, HSE06 was 0.35 eV off on average (16% of their size). That missed our marks, but beat predicting no change between like cases. The others' mean misses were: HISS 0.36 eV (17%), r²SCAN 0.39 eV (18%). At the Si and Ge of a channel, its barriers counted from H₂ in the gas were on average 0.33 eV too low (21%), and its energies to free an H atom 0.48 eV too high (18%). Some of the measured barriers count from H₂ dissolved in the oxide, which could move that first error by 0.1 eV (6%) either way. Those are all in Si, SiGe, SiC or SiO₂, and no other material's, passivant's or step's energy was checked."}], "members": [{"member": "HCl", "note": "In r²SCAN the program warned that an end may lie above its minimum, which would make the barrier from it too low. In r²SCAN another route's start, with the reactants placed otherwise, lies 0.07 eV under this one's, so the barrier from there is that much higher. In r²SCAN another route's end, with the products placed otherwise, lies 1.10 eV under this one's, so the barrier from there is that much higher.", "HSE06": 6.74, "HISS": 6.97, "r²SCAN": 6.33, "r²SCAN+rVV10": 5.97, "RPBE": 7.15}, {"member": "HF", "note": "In r²SCAN the program warned that an end may lie above its minimum, which would make the barrier from it too low.", "HSE06": 5.17, "HISS": 5.28, "r²SCAN": 4.78, "r²SCAN+rVV10": 4.59, "RPBE": 5.39}, {"member": "H₂", "HSE06": 3.74, "HISS": 3.91, "r²SCAN": 3.65, "r²SCAN+rVV10": 3.51, "RPBE": 3.87}, {"member": "H₂O", "note": "In HSE06 the program warned that an end may lie above its minimum, which would make the barrier from it too low. In HSE06 the path passes a well of at least 1.32 eV, so it is more than one step, and only one of its tops was climbed. In HSE06 the path dips at least 1.32 eV under its end on that side of the top, so the barrier from that dip is higher.", "HSE06": 5.46, "HISS": 5.68, "r²SCAN": 5.05, "r²SCAN+rVV10": 4.79, "RPBE": 5.66}, {"member": "NH₃", "note": "In HSE06 the program warned that an end may lie above its minimum, which would make the barrier from it too low.", "HSE06": 5.31, "HISS": 5.53, "r²SCAN": 4.97, "r²SCAN+rVV10": 4.65, "RPBE": 5.69}], "agreement": {"margin": 0.05, "all methods": {"on_each_member's_sign": {"agree": 5, "disagree": 0}, "on_each_pair's_order": {"agree": 9, "disagree": 0, "too_close_to_tell": 1}}, "HISS against HSE06": {"on_each_member's_sign": {"agree": 5, "disagree": 0}, "on_each_pair's_order": {"agree": 10, "disagree": 0}, "mean_difference": 0.19, "mean_absolute_difference_as_percent_of_the_mean_size": 3.6, "mean_absolute_difference_in_changes_between_members_as_percent_of_their_mean_size": 4.6}, "r²SCAN against HSE06": {"on_each_member's_sign": {"agree": 5, "disagree": 0}, "on_each_pair's_order": {"agree": 10, "disagree": 0}, "mean_difference": -0.328, "mean_absolute_difference_as_percent_of_the_mean_size": 6.2, "mean_absolute_difference_in_changes_between_members_as_percent_of_their_mean_size": 11.3}, "r²SCAN+rVV10 against HSE06": {"on_each_member's_sign": {"agree": 5, "disagree": 0}, "on_each_pair's_order": {"agree": 10, "disagree": 0}, "mean_difference": -0.582, "mean_absolute_difference_as_percent_of_the_mean_size": 11.0, "mean_absolute_difference_in_changes_between_members_as_percent_of_their_mean_size": 18.6}, "RPBE against HSE06": {"on_each_member's_sign": {"agree": 5, "disagree": 0}, "on_each_pair's_order": {"agree": 9, "disagree": 0, "too_close_to_tell": 1}, "mean_difference": 0.268, "mean_absolute_difference_as_percent_of_the_mean_size": 5.1, "mean_absolute_difference_in_changes_between_members_as_percent_of_their_mean_size": 11.8}}}, {"quantity": "the reaction energy between the separated reactants and products, in eV", "methods_and_checks": ["Plane-wave PAW DFT, with waves that fade out about a cutoff of 510 eV and end at 561, the one k-point (¼, ¼, ¼) and 0.01 eV of Gaussian smearing. A learned potential proposed each route, and r²SCAN and HSE06 each relaxed its ends and its elastic band, unless a member's note says otherwise. The other hybrids are single points on HSE06's path, and the other functionals on r²SCAN's. Each member has its own lowest route, so the partner atoms can differ, as well as what the series changes. A route has a start and an end. Each is this route's own local minimum, with the reactants or the products side by side, and their lowest form can lie well under it. A site alone was relaxed once from the clean stack's structure, with no search for lower forms. Against 10 measured activation energies of H₂'s reaction with dangling bonds and of the H's loss, with zero-point terms, HSE06 was 0.35 eV off on average (16% of their size). That missed our marks, but beat predicting no change between like cases. The others' mean misses were: HISS 0.36 eV (17%), r²SCAN 0.39 eV (18%). At the Si and Ge of a channel, its barriers counted from H₂ in the gas were on average 0.33 eV too low (21%), and its energies to free an H atom 0.48 eV too high (18%). Some of the measured barriers count from H₂ dissolved in the oxide, which could move that first error by 0.1 eV (6%) either way. Those are all in Si, SiGe, SiC or SiO₂, and no other material's, passivant's or step's energy was checked."], "members": [{"member": "HCl", "note": "In r²SCAN the program warned that an end may lie above its minimum, which would make the barrier from it too low. In r²SCAN another route's start, with the reactants placed otherwise, lies 0.07 eV under this one's, so the barrier from there is that much higher. In r²SCAN another route's end, with the products placed otherwise, lies 1.10 eV under this one's, so the barrier from there is that much higher.", "HSE06": 2.22, "HISS": 2.19, "r²SCAN": 2.01, "r²SCAN+rVV10": 1.75, "RPBE": 2.58}, {"member": "HF", "note": "In r²SCAN the program warned that an end may lie above its minimum, which would make the barrier from it too low.", "HSE06": 2.06, "HISS": 2.11, "r²SCAN": 1.86, "r²SCAN+rVV10": 1.77, "RPBE": 2.04}], "agreement": {"margin": 0.05, "all methods": {"on_each_member's_sign": {"agree": 2, "disagree": 0}, "on_each_pair's_order": {"agree": 0, "disagree": 0, "too_close_to_tell": 1}}, "HISS against HSE06": {"on_each_member's_sign": {"agree": 2, "disagree": 0}, "on_each_pair's_order": {"agree": 1, "disagree": 0}, "mean_difference": 0.01, "mean_absolute_difference_as_percent_of_the_mean_size": 1.9, "mean_absolute_difference_in_changes_between_members_as_percent_of_their_mean_size": 50.0}, "r²SCAN against HSE06": {"on_each_member's_sign": {"agree": 2, "disagree": 0}, "on_each_pair's_order": {"agree": 1, "disagree": 0}, "mean_difference": -0.205, "mean_absolute_difference_as_percent_of_the_mean_size": 9.6, "mean_absolute_difference_in_changes_between_members_as_percent_of_their_mean_size": 6.3}, "r²SCAN+rVV10 against HSE06": {"on_each_member's_sign": {"agree": 2, "disagree": 0}, "on_each_pair's_order": {"agree": 0, "disagree": 0, "too_close_to_tell": 1}, "mean_difference": -0.38, "mean_absolute_difference_as_percent_of_the_mean_size": 17.8, "mean_absolute_difference_in_changes_between_members_as_percent_of_their_mean_size": 112.5}, "RPBE against HSE06": {"on_each_member's_sign": {"agree": 2, "disagree": 0}, "on_each_pair's_order": {"agree": 1, "disagree": 0}, "mean_difference": 0.17, "mean_absolute_difference_as_percent_of_the_mean_size": 8.9, "mean_absolute_difference_in_changes_between_members_as_percent_of_their_mean_size": 237.5}}}]}